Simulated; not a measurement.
{"film": "amorphous In–Ga oxide (In:Ga = 3:1)", "defect": "an oxygen vacancy", "method": "Plane-wave PAW DFT in VASP 6.6.1, with the potentials In_d, Ga_d_GW, Zn, O and H, at 450 eV, in a periodic amorphous cell of about 72 metal atoms, made self-consistent at the one k-point (¼, ¼, ¼). Each run begins with a rough one in PBEsol, which in a charged cell gives a BRMIX warning, as it starts from neutral atoms. Every run is a single point at a structure that r²SCAN relaxed in our DFT code, in a cell that a learned potential had quenched. A defect's structure is a minimum from a search about one site. It needn't be the lowest there, nor its charge the stable one. The cell has one defect for about 100 O, and a uniform background cancels any charge. Its O are matched to the perfect film's by the least movement, which also names any vacant site, and a distance from the defect is from the nearest of that site and its H. The O K edge is the absorption of X-rays by one O's 1s electron, in the dipole approximation, as the mean of three polarisations. The cell is made self-consistent, without spin, with a whole 1s electron or half of one taken from that O and from the cell, in the meta-GGA r²SCAN or LAK. With that density held, the empty levels are found at four special k-points. A line's energy is its level, plus the cost in total energy of the whole hole in the same functional, plus one constant for each method, which puts crystalline ZnO's highest peak at 537.6 eV, the median of seven published spectra, which span 1.1 eV. Lines are Gaussians, 1 eV wide at half height, and there are no vibrations or excitations of a second electron. Everything is for 528 to 548 eV. The edge is where the cross-section first reaches 0.25 Mb, the mean energy is weighted by it, and a peak is a maximum that stands out by 3% of the highest. An initial-state shift is the depth of r²SCAN's 1s level with no hole, less the mean in the perfect cell. For that, the levels of the half of the atoms that lie furthest from the defect are aligned with the perfect cell's. The O is the hydroxyl's, or at a vacancy the one within 4 Å whose level the vacancy changes most, up or down. It's compared with the O at the same site of the perfect film. A film's spectrum would be the mean over all its O. The initial-state shifts aren't corrected for the charged defect's periodic images or background. In, Ga and Zn count as bonded to O within 2.65, 2.35 and 2.5 Å, and to H within 2.45, 2.2 and 2.25, and H to O within 1.3.", "film's_making": "The film is modelled by 8 cubic, periodic and stoichiometric cells of 180 atoms, with no surface and no hydrogen of their own. A learned potential cooled each from a melt, at 10 K/ps from 1,900 to 700 K, at no pressure. r²SCAN relaxed the cells to zero pressure, though a cube keeps a shear stress of about 1 GPa, and aged them: it put a vacancy (neutral, and +2) or a proton at each O, or a hydride beside each metal atom, relaxed, undid that and relaxed again, and kept any form that was over 0.04 eV lower with no O–O or metal–metal bond. A wider search can still find lower ones. A sputtered or ALD film isn't made so, and its structure may differ.", "known_errors": "At three sites in r²SCAN with a whole hole, a 3×3×3 mesh in place of the four k-points changed the cross-section by 1% on average, and moved the edge and peaks by at most 0.1 eV, though a faint peak can come or go. No larger cell was tried, and no second code has repeated a spectrum.", "lab_check": "Six measured peaks of crystalline β-Ga₂O₃, In₂O₃ and Mg(OH)₂ were compared with our nearest ones. On the scale that we had fixed beforehand, from the highest peaks of ZnO and MgO, r²SCAN's with a whole hole were 1.0 eV off on average, or 30% of the peaks' spacing, which misses our bar of 15%. That matched different peaks of MgO, so after seeing the spectra we set the scale here on ZnO alone. On it the miss is 0.5 eV (15%) with a whole hole in either functional, which is no fresh test. Half a hole does as well on the oxides, but gives no separate first peak in the hydroxide. The heights weren't checked, and we found no measured spectrum of a film like these or of a defect.", "series": "O K edges: oxygen vacancies in amorphous In–Ga oxide (In:Ga = 3:1)", "cell": {"name": "cell 4, site 89", "atoms_with_no_defect": "In54 Ga18 O108", "side_Å": 13.26, "film's_density_g/cm³": 6.51}, "charge": "+2", "metals_about_the_vacant_site_in_the_perfect_film": "In4Ga", "atoms_within_4_Å_of_the_defect_or_described_below,_by_their_numbers_in_this_cell,_xyz_in_Å": "the vacant site: 0.00 0.00 0.00; O 172: -1.26 -0.88 -0.56; Ga 67: 0.27 -1.80 -1.17; In 50: 1.30 -0.74 1.63; O 105: 0.85 -0.25 -2.07; O 145: -0.32 2.22 0.48; In 10: -2.01 0.70 1.03; In 26: -1.16 0.61 -2.12; In 46: 1.53 1.87 -0.84; O 125: 0.91 -2.38 0.41; O 94: -0.60 0.10 2.63; O 141: 2.03 1.29 1.25; O 166: -2.59 1.55 -0.88; O 139: -0.03 2.43 -2.30; O 124: 3.44 -0.90 0.80; In 13: 1.04 2.96 2.08; In 3: -3.08 -2.29 -0.27; O 165: -3.61 -0.77 1.10; In 39: -1.28 3.54 -0.93; O 131: 0.38 -2.44 3.03; O 84: 3.30 1.35 -1.75; O 160: 0.33 -3.22 -2.30", "about_this_form": ["The film doesn't go back once this defect is undone, so its changes include a lasting rearrangement."], "O": "atom 105", "is": "the most changed O within 4 Å", "neighbours_(and_how_many_O_each_metal_has)": "Ga at 1.88 Å (4 O), Ga at 1.91 Å (4 O), In at 2.19 Å (5 O), In at 2.55 Å (6 O)", "from_the_defect_Å": 2.25, "in_the_perfect_film": "Ga at 1.84 Å (4 O), Ga at 1.87 Å (5 O), In at 2.22 Å (6 O)", "moved_from_there_Å": 0.4, "initial-state_shift_in_r²SCAN_eV": 1.08, "of_which_the_change_from_the_perfect_film_eV": 0.97, "absorption_in_the_perfect_film": {"cross-section_in_Mb_at_every_0.5_eV_from_528_eV": {"r²SCAN, whole hole": "0.00 0.00 0.00 0.00 0.00 0.01 0.03 0.08 0.20 0.39 0.62 0.82 0.96 0.91 0.83 0.80 0.78 0.89 0.91 0.66 0.49 0.49 0.57 0.61 0.63 0.74 0.79 0.68 0.57 0.49 0.40 0.35 0.34 0.33 0.32 0.30 0.30 0.30 0.32 0.33 0.32", "r²SCAN, half a hole": "0.00 0.00 0.00 0.00 0.01 0.02 0.06 0.13 0.23 0.36 0.52 0.75 0.91 0.80 0.74 0.79 0.91 1.12 1.09 0.78 0.61 0.63 0.69 0.71 0.79 0.92 0.94 0.88 0.78 0.64 0.53 0.46 0.43 0.39 0.38 0.36 0.35 0.36 0.37 0.35 0.35", "LAK, whole hole": "0.00 0.00 0.00 0.00 0.00 0.01 0.03 0.09 0.22 0.43 0.63 0.81 0.96 0.91 0.81 0.76 0.73 0.85 0.86 0.63 0.47 0.46 0.54 0.59 0.62 0.72 0.78 0.67 0.55 0.48 0.40 0.34 0.33 0.32 0.30 0.29 0.29 0.29 0.31 0.31 0.30"}, "peaks_in_eV_(and_Mb)": {"r²SCAN, whole hole": "534.1 (0.97), 536.8 (0.94), 540.9 (0.80)", "r²SCAN, half a hole": "534.0 (0.91), 536.7 (1.16), 540.8 (0.95)", "LAK, whole hole": "534.1 (0.97), 536.8 (0.90), 540.9 (0.78)"}, "edge_eV": {"r²SCAN, whole hole": 532.16, "r²SCAN, half a hole": 532.08, "LAK, whole hole": 532.08}, "mean_energy_eV": {"r²SCAN, whole hole": 538.69, "r²SCAN, half a hole": 539.02, "LAK, whole hole": 538.65}}, "absorption_with_the_defect": {"cross-section_in_Mb_at_every_0.5_eV_from_528_eV": {"r²SCAN, whole hole": "0.00 0.00 0.00 0.00 0.00 0.00 0.01 0.04 0.11 0.28 0.57 0.90 1.13 1.13 1.07 1.00 0.95 0.80 0.62 0.56 0.59 0.66 0.67 0.62 0.65 0.63 0.56 0.51 0.45 0.40 0.37 0.36 0.37 0.36 0.36 0.34 0.29 0.26 0.26 0.27 0.33", "r²SCAN, half a hole": "0.00 0.00 0.00 0.00 0.00 0.01 0.03 0.08 0.17 0.32 0.52 0.78 0.98 1.05 1.05 1.10 1.11 0.97 0.81 0.74 0.76 0.82 0.80 0.83 0.84 0.80 0.76 0.68 0.59 0.51 0.46 0.45 0.44 0.44 0.43 0.38 0.35 0.32 0.29 0.32 0.39", "LAK, whole hole": "0.00 0.00 0.00 0.00 0.00 0.00 0.01 0.04 0.11 0.31 0.62 0.93 1.11 1.09 1.03 0.97 0.93 0.73 0.56 0.53 0.58 0.63 0.65 0.59 0.61 0.62 0.55 0.50 0.43 0.39 0.37 0.36 0.35 0.35 0.35 0.33 0.29 0.27 0.27 0.28 0.34"}, "peaks_in_eV_(and_Mb)": {"r²SCAN, whole hole": "534.2 (1.15), 538.7 (0.68)", "r²SCAN, half a hole": "535.8 (1.12), 539.8 (0.84)", "LAK, whole hole": "534.1 (1.12), 538.8 (0.65), 540.2 (0.63)"}, "edge_eV": {"r²SCAN, whole hole": 532.43, "r²SCAN, half a hole": 532.28, "LAK, whole hole": 532.39}, "mean_energy_eV": {"r²SCAN, whole hole": 538.49, "r²SCAN, half a hole": 538.79, "LAK, whole hole": 538.48}}, "change_from_the_perfect_film_eV": {"edge": {"r²SCAN, whole hole": 0.26, "r²SCAN, half a hole": 0.2, "LAK, whole hole": 0.31}, "mean energy": {"r²SCAN, whole hole": -0.21, "r²SCAN, half a hole": -0.23, "LAK, whole hole": -0.18}}, "run_times": ["r²SCAN ground state, with core levels and field gradients, in VASP, 2 runs (179 to 180 atoms): 552 to 666 s each on 16 vCPUs (AMD EPYC).", "r²SCAN single point with a core hole, and its absorption at that density, in VASP, 2 runs (179 to 180 atoms): 2,152 to 2,955 s each on 16 vCPUs (AMD EPYC, Intel Xeon).", "r²SCAN single point with half a core hole, and its absorption at that density, in VASP, 2 runs (179 to 180 atoms): 3,636 to 4,289 s each on 16 vCPUs (AMD EPYC, Intel Xeon).", "LAK single point with a core hole, and its absorption at that density, in VASP, 2 runs (179 to 180 atoms): 2,306 to 3,683 s each on 16 vCPUs (AMD EPYC, Intel Xeon).", "LAK ground state, with core levels and field gradients, in VASP, 2 runs (179 to 180 atoms): 952 to 1,137 s each on 16 vCPUs (AMD EPYC)."]}